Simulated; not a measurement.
{"formula": "Ti6N", "space_group": "P-31m", "property": "relaxed structure and formation energy", "method": {"name": "r²SCAN", "program": "dft", "known_error": "On alloys and other crystals with few anions or none in our tests, it missed measured formation enthalpies by 0.05 eV per atom and volumes by 1.5% on average. Its competing phases and elements may have used one too. Put on one zero, their energies agreed within 0.13 meV per atom in nine of ten, but about one magnetic run in fifty ended in another state."}, "notes": ["A learned potential took the relaxation's first steps, and DFT finished it. No distortion of lower symmetry was looked for, except any that an order of spins or orbitals brings, so the crystal may be unstable against one.", "The hull is built from a list of measured and predicted phases of these elements, in the same method. Most of those were relaxed by a learned potential and then loosely by DFT, which in a few left the potential's cell as it was.", "In our tests the cohesive energies of 22 transition metals missed by 0.4 eV per atom on average, and a compound carries its elements' errors in proportion.", "The states at the Fermi level are averaged over about 0.1 eV.", "The formation energy is relative to ω-Ti (lower in r²SCAN than its usual form) and N₂ molecules.", "Our list of phases has no other structure of this formula, so none was compared."], "values": {"formation_energy_eV_per_atom": -0.603, "energy_above_hull_meV_per_atom": 22, "cohesive_energy_eV_per_atom": 5.3, "band_gap_eV": 0.0, "states_at_fermi_level_per_eV_per_atom": 0.75, "unenhanced_sommerfeld_coefficient_mJ_per_K2_per_mol_of_atoms": 1.78, "density_g_per_cm3": 4.65, "volume_Å3_per_atom": 15.38, "magnetic_order": "none", "dimensions_of_bonding": 3, "is_polar": false, "nearest_neighbours_Å": {"Ti–N": 2.08}, "neighbours": {"Ti": "1 N at 2.08 Å and 12 Ti at 2.84 to 3.03 Å", "N": "6 Ti at 2.08 Å [NTi₆ octahedron]"}, "lowest_mixture_of_other_formulas": [{"formula": "Ti", "share_of_atoms": 0.571}, {"formula": "Ti2N", "space_group": "P4_2/mnm", "share_of_atoms": 0.429, "formation_energy_eV_per_atom": -1.458, "structure_is_from": "the Materials Project"}], "energy_above_that_mixture_meV_per_atom": 22}, "structure": {"cell": {"a": 5.114, "c": 4.752}, "sites": [["Ti", "6k", 0.3269, 0, 0.2587], ["N", "1a", 0, 0, 0]], "relaxed_in": "r²SCAN", "before_relaxation": {"source": "a calculated one, made by putting other elements into a structure from the Materials Project or the Crystallography Open Database and relaxing it with the learned potential PET-OMat", "space_group": "P-31m", "cell": {"a": 5.132, "c": 4.748}, "sites": [["Ti", "6k", 0.3276, 0, 0.2594], ["N", "1a", 0, 0, 0]]}}, "notes_on_the_results": {"notes": ["No lower state came from starting with parallel spins."]}, "run_times": {"relaxation_and_ground_state": ["The learned potential PET-MAD, first guess at the structure, which DFT may not use (7 atoms): 13 s on 4 vCPUs (AMD EPYC).", "r²SCAN single point, 5 runs (7 atoms): from 6 s (96 k-points, spin-polarised) to 17 s (1,100 k-points) on 4 vCPUs, summing to 56 s.", "r²SCAN relaxation (7 atoms, 8×8×8 k-mesh, 5 steps): 9 s on 4 vCPUs (AMD EPYC 9R45).", "r²SCAN single point with band energies (7 atoms, 8×8×8 k-mesh, bands at 266 k-points): 17 s on 4 vCPUs (Intel Xeon Platinum 8488C).", "Together these used 6.3 vCPU-minutes."]}}